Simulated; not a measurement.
{"formula": "NdCu4Al8", "space_group": "I4/mmm", "property": "surface energy and work function", "of": {"face": "(1 0 1)", "terminations": ["Al, with Cu2Al2 at 0.67 Å beneath it as cut", "Al, with NdCu2Al2 at 1.23 Å beneath it as cut"]}, "method": {"name": "r²SCAN on a slab", "program": "our DFT code", "known_error": "In our r²SCAN tests, work functions were 0.2 eV too low on average and up to 0.7 (37 faces of 16 crystals), and five elements' mean surface energies within 21% of measurement; compounds' are untested."}, "notes": ["The surface stress is rough: in our test on one face of a metal, it went from 0.8 to 1.9 N/m with the mesh and the thickness.", "The cut breaks 22.3 Al–Al (2.75 to 3.17 Å), 17.9 Cu–Al (2.56 to 2.69 Å), 11.2 Nd–Al (3.07 to 3.22 Å), 4.5 Cu–Cu (2.56 Å) and 4.5 Nd–Cu (3.36 Å) bonds per nm², for the two new faces together.", "The slab's two sides differ, so its energy and stress are their means, and any pair of numbers is in the order of the terminations.", "The slab is bare and stoichiometric. A learned potential (PET-OMat) chose its cut and starting positions, from which r²SCAN relaxed it, with its middle held. A reconstruction may have been missed, and no other thickness was tried.", "The remaining notes are on the crystal's structure and ground state.", "Nd is calculated as trivalent, with its 4f electrons held in the core, so their moment and levels are left out. Its PAW file is pslibrary's, regenerated with an added f projector that was set by agreement with VASP."], "values": {"mean_surface_energy_J_per_m2": 1.22, "work_function_eV": [4.33, 4.01], "mean_tensile_surface_stress_averaged_over_directions_N_per_m": 1.6, "outer_atoms_move_out_from_slab_middle_A": [{"Al": -0.24}, {"Al": -0.11}]}, "structure": {"cell": {"a": 8.794, "c": 5.126}, "sites": [["Nd", "2a", 0, 0, 0], ["Cu", "8f", 0.25, 0.25, 0.25], ["Al", "8i", 0.3493, 0, 0], ["Al", "8j", 0.2785, 0.5, 0]], "relaxed_in": "r²SCAN", "starting_structure": "a calculated one from the Materials Project", "slab": {"atoms": 39, "thickness_A": 13.3, "surface_cell": {"a": 6.73, "b": 6.73, "gamma": 81.7}}}, "ground_state": {"method": "r²SCAN", "program": "our DFT code", "energy_above_hull_meV_per_atom": 0, "magnetic_order_without_4f_moments": "none"}, "notes_on_the_results": {"notes": ["Another cut of this face gives 1.27 J/m², as the mean of its two sides."]}, "run_times": {"this_property": ["The learned potential PET-OMat, first guess at the structure, which DFT may not use (13 atoms): 13 s on 4 vCPUs (AMD EPYC).", "The learned potential PET-OMat, screening and relaxations of candidate slabs, 3 runs (at most 112 atoms): from 52 s (1 face) to 4.0 min (12 faces) on 16 vCPUs, summing to 6.0 min.", "Our DFT code, r²SCAN relaxation in a fixed cell (39 atoms, 40 k-points, cell with vacuum, 5 steps): 7.6 min on 4 vCPUs (AMD EPYC 7R43).", "Our DFT code, r²SCAN relaxation in a fixed cell (78 atoms, 20 k-points, cell with vacuum, 7 steps): 10 s on one H100 GPU.", "Our DFT code, r²SCAN relaxation in a fixed cell, 4 runs (cell with vacuum): from 31 s (39 atoms, 36 k-points, 4 steps) to 2.4 min (78 atoms, 18 k-points, 6 steps) on 16 vCPUs, summing to 4.3 min.", "Our DFT code, r²SCAN single point, 4 runs: from 42 s (13 atoms, 11×11×11 k-mesh) to 5.5 min (39 atoms, 77 k-points, cell with vacuum) on 4 vCPUs (Intel Xeon), summing to 12 min.", "Our DFT code, r²SCAN single point, 7 runs: from 22 s (26 atoms, 121 k-points, cell with vacuum) to 5.8 min (78 atoms, 42 k-points, cell with vacuum) on 16 vCPUs, summing to 14 min.", "Our DFT code, r²SCAN single point (26 atoms, 630 k-points): 6 s on one H100 GPU.", "Together these used 7.8 vCPU-hours and 16 s of an H100.", "These runs were for 6 cuts of its faces together."]}}